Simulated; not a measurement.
{"series": "Guests put into the same voids of amorphous W₃₉Si₂₃N₃₈, in which only the guest changes", "guest": "Ru", "host": "amorphous W₃₉Si₂₃N₃₈", "what": "One extra Ru atom, put in turn into each cell's roomiest void and the roomiest that lies 4.5 Å or more from that, and the lowest way that was found out of the place in which it comes to rest. That can be the site of a host atom, which it has pushed away. These are single hops, often uphill or with neighbours moving too, and not a path across the film.", "method": "Plane-wave PAW DFT in our DFT code, in neutral cells at the host's own lattice, with a Gaussian smearing of 0.1 eV and no vibrational terms. r²SCAN relaxed the atoms to about 0.025 eV/Å, and ran climbing-image elastic bands to 0.06, at the one k-point (¼, ¼, ¼) and without the program's default test that a top has only one unstable direction. Its energies are single points with a search for lower electronic states, on a shifted 2×2×2 mesh, with a smooth cutoff centred on 510 eV, and are extrapolated to no smearing. PBEsol and RPBE have the same structures, scaled to the host's volume in that functional, with no relaxation or search of their own, so a very low barrier can come out negative. They start from r²SCAN's state, or for a foreign guest from V to Ni afresh, with a moment on it.", "search": "The learned potential PET-MAD-S 1.6 let the guest fall, up to six times, to any lower state that it found within 2 Å or behind a barrier under 0.3 eV. It then pulled it in up to 16 directions until it rested in a well 2 Å or more away, and relaxed up to six of those paths. r²SCAN ran up to four of the lowest. From r²SCAN's start, another learned potential then made bands to up to 32 points around the guest, and r²SCAN ran up to three of the lowest. Where r²SCAN met a lower start, both searches proposed again from there, for up to six rounds in all. r²SCAN's lowest band from the last start that moves the guest 1.8 Å or more is given, with any that ends in a well preferred. In 1 of the voids a like guest's result pointed to a much lower path or site, so its path, or its whole structure with this guest in its place, was tried too, with more rounds from any lower start. ", "definitions": "The solution energy is the cell's with the guest, less the host's and that of an atom of the guest's element. Where the host relaxed to a lower state once the guest was taken out, that state is the reference (host_settled_by_eV). The barrier is the path's top over its start, and the top over the element is the sum of those two. Any settling of the glass along the path counts in its top and end. Where the guest's resting place includes the chief moves of a still lower state, which the same cell reached once a guest was taken out in another run, that one is the reference (host_settled_in_another_run_by_eV). An element's reference is its crystal, relaxed in each functional: hexagonal close-packed Ru. A rate is (kT/h) exp(−barrier/kT), with that prefactor assumed, for a guest that is already at the start. It ignores the hop back, and so is no rate of diffusion. Neighbours lie within 0.45 Å of the sum of the two covalent radii. Charges and volumes are Bader's, and are null where the program warned of unstable basins at or beside the guest, and for Be, whose charges proved erratic. Moments are Hirshfeld's, and in a host that is otherwise no magnet a small one on the cell alone may be an artefact. atoms_near lists those within 3.6 Å of the guest, by their x, y and z from it in Å. band is at the one k-point, and gives each image's distance of the guest from its start in Å, and its energy in eV. Of the other bands, an unfinished one was usually stopped as too high, so its top is no saddle, and one to no well ends under 0.05 eV below its top. band's_warnings are the program's own codes. estimated_change_at_a_relaxed_volume_eV comes from the pressures and the bulk modulus, and isn't included in any value.", "lab_check": "This missed its check. It rests on three loose measurements of Cu's activation energy, with a mark of 25% on average. The last probably includes the energy of solution, and our mean top over the element is 58% under it. We found no value that we could use for amorphous Ta–N, Ta–Si–N, Ti–Si–N, W–N or a carbide. In 32 scored cases in metallic glasses the same barrier was on average 53% off, and too low in all. So these single hops' barriers and rates shouldn't be taken for those of long-range diffusion. No solution energy was checked.", "known_errors": "Sites differ, so in nitrides and carbides a case's mean solution energy has a standard error of about 0.24 eV (34% of its typical size), and its mean barrier one of 0.23 eV (18%). In other hosts those are 0.16 eV (26%) and 0.18 eV (16%). A missed path leaves a barrier too high, and a missed site leaves a solution energy too high and usually its barrier too low. A settling of the glass that no run exposed counts as binding, and leaves a solution energy too low. The later rounds of the search lowered the first round's top by over 0.1 eV in 161 of 791 voids. In 5% of hops the motion across the top is chiefly the host's, so the barrier of the guest's own step may differ. In 15 cases, a search twice as hard from another seed moved 90 solution energies by a mean of 0.24 eV (31% of their mean size): 22 down and 14 up by over 0.1 eV, and at worst by 2.0. It moved 88 barriers by a mean of 0.29 eV (22% of their mean size): 22 down and 24 up by over 0.1 eV, and at worst by 2.5. It moved those 15 cases' mean barriers by a mean of 0.16 eV (12% of their mean size). Going from the one k-point to the mesh moved 1309 barriers of voids and vacancies by a mean of 0.05 eV (5% of their mean size), and a 3×3×3 mesh then moved 16 voids' barriers by a mean of 0.02 eV (1% of their mean size). VASP's r²SCAN, on the same structures, differed from 23 barriers by a mean of 0.005 eV (0.5% of their mean size). The test of a top's order left 13 voids' barriers unchanged, 12 of them in metallic glasses. Three more, in trial cells of nitrides, gave no comparison, as the repeat found a lower start. No larger cell was tried.", "the_host": {"cells": "3 periodic cells with no surface, chosen from four or five for a low energy and no strong Bragg peak, though so small a cell can be partly ordered or demixed. Learned potentials quenched them from the melt (NEP89, under 1 GPa, at about 7 and 30 K/ps), with springs to keep hot anions from pairing. The learned PET-MAD-S 1.6 annealed each briefly and kept whichever of 330 or more local disturbances, swaps of unlike atoms among them, lowered it, and r²SCAN relaxed it to about zero stress. Such a glass can still settle further, and a deposited film can be more porous, less pure or crystalline.", "atoms_in_a_cell": {"N": 43, "Si": 26, "W": 43}, "in_r²SCAN_without_spin": {"density_g_cm3": 10.99, "one_cell's_rough_bulk_modulus_GPa": 190, "states_at_the_Fermi_level_per_eV_and_atom": 0.27, "mean_Bader_charges_e": {"N": -1.89, "Si": 1.61, "W": 0.91}}}, "over_the_voids": {"solution_energy_eV": {"count": 6, "mean": {"PBEsol": 0.12, "RPBE": 0.48}, "r²SCAN's_standard_error": 0.28, "methods'_agreement_beyond_0.05_eV": {"on_each_member's_sign": {"agree": 3, "disagree": 1, "too_close_to_tell": 2}, "on_each_pair's_order": {"agree": 14, "disagree": 0, "too_close_to_tell": 1}}}, "barrier_eV": {"count": 6, "mean": {"r²SCAN": 1.74, "PBEsol": 1.81, "RPBE": 1.7}, "r²SCAN's_standard_error": 0.4, "methods'_agreement_beyond_0.05_eV": {"on_each_member's_sign": {"agree": 6, "disagree": 0}, "on_each_pair's_order": {"agree": 12, "disagree": 0, "too_close_to_tell": 3}}}, "top_over_the_element_eV": {"count": 6, "mean": {"r²SCAN": 2.12, "RPBE": 2.18}, "r²SCAN's_standard_error": 0.31, "methods'_agreement_beyond_0.05_eV": {"on_each_member's_sign": {"agree": 6, "disagree": 0}, "on_each_pair's_order": {"agree": 14, "disagree": 0, "too_close_to_tell": 1}}}}, "voids": [{"cell": 1, "barrier_eV": {"RPBE": 1.38}, "end_over_start_eV": {"r²SCAN": 1.1, "PBEsol": 1.71, "RPBE": 1.11}, "log10_of_the_hop's_rate_per_s": {"100 °C": {"r²SCAN": -4.6, "PBEsol": -7.3, "RPBE": -5.7, "spread": 2.7}, "400 °C": {"r²SCAN": 3.5, "PBEsol": 1.9, "RPBE": 2.8, "spread": 1.6}}, "in_r²SCAN": {"start's_distance_from_the_void_Å": 1.5, "at_the_start": {"neighbours": {"N": {"count": 2, "shortest_Å": 2.07, "mean_Å": 2.08}, "Si": {"count": 1, "shortest_Å": 2.37, "mean_Å": 2.37}, "W": {"count": 5, "shortest_Å": 2.58, "mean_Å": 2.81}}, "charge_e": -0.11, "volume_Å³": 18.2, "moment_μB": 0.0}, "host_atoms_displaced_over_1_Å_at_the_start": {}, "rise_in_the_cell's_pressure_on_insertion_GPa": 0.03, "estimated_change_at_a_relaxed_volume_eV": {"solution_energy": 0.0, "barrier": 0.0}, "at_the_top": {"neighbours": {"N": {"count": 3, "shortest_Å": 2.2, "mean_Å": 2.26}, "Si": {"count": 2, "shortest_Å": 2.29, "mean_Å": 2.51}, "W": {"count": 4, "shortest_Å": 2.57, "mean_Å": 2.92}}, "charge_e": -0.11, "volume_Å³": 17.0, "moment_μB": 0.0, "cell's_moment_μB": 0.5}, "moving_most_across_the_top": "the guest", "at_the_end": {"neighbours": {"N": {"count": 2, "shortest_Å": 2.03, "mean_Å": 2.08}, "Si": {"count": 2, "shortest_Å": 2.37, "mean_Å": 2.4}, "W": {"count": 4, "shortest_Å": 2.82, "mean_Å": 2.87}}, "charge_e": -0.02, "volume_Å³": 18.4, "moment_μB": 0.0}, "jump_Å": 2.65, "neighbours_left_behind": 7, "other_atoms_that_moved_over_1_Å": ["W 1.0"], "band": [[0.0, 0.0], [0.3, 0.07], [1.2, 0.69], [1.7, 1.32], [2.1, 0.79], [2.3, 0.73], [2.6, 1.09]], "band's_warnings": ["neb_end_point"], "other_bands'_tops_eV": ["2.44", "1.55 (unfinished)", "2.04 (unfinished)", "2.62 (unfinished)"], "moved_with_spin": false, "rise_in_the_cell's_pressure_from_start_to_top_GPa": 0.11}}, {"cell": 1, "took_the_site_of_a_host_atom": "Si", "solution_energy_eV": {"PBEsol": -0.34, "RPBE": -0.19}, "barrier_eV": {"PBEsol": 3.38, "RPBE": 3.46}, "top_over_the_element_eV": {"PBEsol": 3.04, "RPBE": 3.27}, "end_over_start_eV": {"PBEsol": 2.91, "RPBE": 2.99}, "log10_of_the_hop's_rate_per_s": {"100 °C": {"r²SCAN": -37.0, "PBEsol": -32.7, "RPBE": -33.9, "spread": 4.3}, "400 °C": {"r²SCAN": -14.5, "PBEsol": -12.1, "RPBE": -12.8, "spread": 2.4}}, "host_settled_in_another_run_by_eV": {"r²SCAN": 0.94}, "in_r²SCAN": {"start's_distance_from_the_void_Å": 3.3, "at_the_start": {"neighbours": {"Si": {"count": 2, "shortest_Å": 2.32, "mean_Å": 2.58}, "W": {"count": 8, "shortest_Å": 2.61, "mean_Å": 2.9}}, "charge_e": -0.62, "volume_Å³": 18.2, "moment_μB": 0.0, "atoms_near": "Si -1.39 -0.70 1.72; W -0.13 -1.71 -1.97; W 1.90 -1.88 -0.07; W -1.41 0.64 -2.23; W 0.60 2.37 -1.26; Si -0.36 -2.76 0.53; W -2.61 -1.21 -0.36; N 1.96 -0.89 2.01; W 2.07 0.36 -2.15; N -2.75 1.00 -0.72; W -1.63 2.59 -0.12; N -0.46 -2.18 2.46; W 0.35 3.02 1.71; N 2.40 2.08 1.62; Si 2.82 2.23 -0.13"}, "host_atoms_displaced_over_1_Å_at_the_start": {"N": 1, "Si": 1, "W": 2}, "rise_in_the_cell's_pressure_on_insertion_GPa": 1.41, "estimated_change_at_a_relaxed_volume_eV": {"solution_energy": -0.1, "barrier": -0.01}, "at_the_top": {"neighbours": {"N": {"count": 3, "shortest_Å": 1.95, "mean_Å": 2.14}, "Si": {"count": 3, "shortest_Å": 2.33, "mean_Å": 2.46}, "W": {"count": 2, "shortest_Å": 2.87, "mean_Å": 3.03}}, "charge_e": -0.14, "volume_Å³": 17.5, "moment_μB": 0.0}, "moving_most_across_the_top": "Si, 2.7 Å from the guest", "at_the_end": {"neighbours": {"N": {"count": 3, "mean_Å": 2.15}, "Si": {"count": 2, "shortest_Å": 2.31, "mean_Å": 2.34}, "W": {"count": 2, "shortest_Å": 2.88, "mean_Å": 3.03}}, "charge_e": -0.07, "volume_Å³": 17.8, "moment_μB": 0.0}, "jump_Å": 2.16, "neighbours_left_behind": 7, "other_atoms_that_moved_over_1_Å": ["Si 1.5"], "band": [[0.0, 0.0], [0.6, 0.75], [1.4, 2.27], [1.8, 2.8], [1.8, 2.49], [1.8, 2.41], [1.8, 2.43], [2.0, 3.24], [2.1, 3.61], [2.3, 2.93], [2.2, 2.93]], "other_bands'_tops_eV": ["3.99", "4.11", "4.00 (unfinished)", "4.24 (unfinished)", "5.36 (unfinished)", "5.37 (unfinished)"], "moved_with_spin": false, "rise_in_the_cell's_pressure_from_start_to_top_GPa": 0.07}}, {"cell": 2, "doubts": ["Some of these results are doubtful; see the notes after them."], "solution_energy_eV": {"r²SCAN": 0.14, "PBEsol": -0.11, "RPBE": 0.29}, "barrier_eV": {"r²SCAN": 1.71, "PBEsol": 1.97, "RPBE": 1.83}, "top_over_the_element_eV": {"r²SCAN": 1.85, "PBEsol": 1.86, "RPBE": 2.12}, "end_over_start_eV": {"r²SCAN": 1.56, "PBEsol": 1.83, "RPBE": 1.67}, "log10_of_the_hop's_rate_per_s": {"100 °C": {"r²SCAN": -10.2, "PBEsol": -13.7, "RPBE": -11.9, "spread": 3.5}, "400 °C": {"r²SCAN": 0.3, "PBEsol": -1.6, "RPBE": -0.6, "spread": 1.9}}, "in_r²SCAN": {"start's_distance_from_the_void_Å": 1.8, "at_the_start": {"neighbours": {"N": {"count": 3, "shortest_Å": 2.15, "mean_Å": 2.27}, "Si": {"count": 3, "shortest_Å": 2.36, "mean_Å": 2.47}, "W": {"count": 5, "shortest_Å": 2.76, "mean_Å": 3.02}}, "charge_e": -0.06, "volume_Å³": 17.1, "moment_μB": 0.0}, "host_atoms_displaced_over_1_Å_at_the_start": {}, "rise_in_the_cell's_pressure_on_insertion_GPa": -0.14, "estimated_change_at_a_relaxed_volume_eV": {"solution_energy": 0.0, "barrier": 0.0}, "at_the_top": {"neighbours": {"N": {"count": 3, "shortest_Å": 2.04, "mean_Å": 2.16}, "Si": {"count": 3, "shortest_Å": 2.38, "mean_Å": 2.73}, "W": {"count": 1, "shortest_Å": 2.88, "mean_Å": 2.88}}, "charge_e": 0.38, "volume_Å³": 17.1, "moment_μB": 1.0, "cell's_moment_μB": 1.1, "moment's_size_in_each_method_μB": {"r²SCAN": 1.0, "PBEsol": 0.7, "RPBE": 0.9}}, "moving_most_across_the_top": "the guest", "at_the_end": {"neighbours": {"N": {"count": 4, "shortest_Å": 2.21, "mean_Å": 2.34}, "Si": {"count": 4, "shortest_Å": 2.27, "mean_Å": 2.59}}, "charge_e": 0.09, "volume_Å³": 17.4, "moment_μB": 0.0}, "jump_Å": 2.07, "neighbours_left_behind": 8, "other_atoms_that_moved_over_1_Å": [], "band": [[0.0, 0.0], [0.4, 0.59], [1.0, 1.09], [1.1, 1.04], [1.1, 1.32], [1.6], [1.9, 1.71], [2.1, 1.56]], "other_bands'_tops_eV": ["1.93", "2.32", "2.36", "2.32 (unfinished)", "2.35 (unfinished)"], "moved_with_spin": false, "rise_in_the_cell's_pressure_from_start_to_top_GPa": 0.13}, "notes_on_the_results": {"doubts": ["The single points' electronic states put r²SCAN's barrier about 0.2 eV lower than those in which the atoms were moved."]}}, {"cell": 2, "solution_energy_eV": {"r²SCAN": -0.02, "PBEsol": -0.35, "RPBE": -0.04}, "barrier_eV": {"r²SCAN": 1.24, "PBEsol": 1.38, "RPBE": 1.14}, "top_over_the_element_eV": {"PBEsol": 1.02, "RPBE": 1.1}, "end_over_start_eV": {"r²SCAN": 0.92, "PBEsol": 0.98, "RPBE": 0.73}, "log10_of_the_hop's_rate_per_s": {"100 °C": {"r²SCAN": -3.9, "PBEsol": -5.7, "RPBE": -2.5, "spread": 3.2}, "400 °C": {"r²SCAN": 3.8, "PBEsol": 2.8, "RPBE": 4.6, "spread": 1.8}}, "in_r²SCAN": {"start's_distance_from_the_void_Å": 0.4, "at_the_start": {"neighbours": {"N": {"count": 2, "shortest_Å": 2.08, "mean_Å": 2.19}, "Si": {"count": 1, "shortest_Å": 2.81, "mean_Å": 2.81}, "W": {"count": 7, "shortest_Å": 2.48, "mean_Å": 2.78}}, "charge_e": -0.2, "volume_Å³": 16.6, "moment_μB": 0.0}, "host_atoms_displaced_over_1_Å_at_the_start": {}, "rise_in_the_cell's_pressure_on_insertion_GPa": 0.68, "estimated_change_at_a_relaxed_volume_eV": {"solution_energy": -0.01, "barrier": -0.04}, "at_the_top": {"neighbours": {"N": {"count": 1, "shortest_Å": 1.97, "mean_Å": 1.97}, "Si": {"count": 2, "shortest_Å": 2.85, "mean_Å": 2.93}, "W": {"count": 8, "shortest_Å": 2.43, "mean_Å": 2.96}}, "charge_e": -0.19, "volume_Å³": 17.3, "moment_μB": 0.0}, "moving_most_across_the_top": "the guest", "at_the_end": {"neighbours": {"N": {"count": 1, "shortest_Å": 1.96, "mean_Å": 1.96}, "Si": {"count": 1, "shortest_Å": 2.34, "mean_Å": 2.34}, "W": {"count": 8, "shortest_Å": 2.38, "mean_Å": 2.85}}, "charge_e": -0.54, "volume_Å³": 16.9, "moment_μB": 0.0}, "jump_Å": 2.87, "neighbours_left_behind": 8, "other_atoms_that_moved_over_1_Å": ["W 1.4", "N 1.1"], "band": [[0.0, 0.0], [0.4, 0.35], [0.8, 0.52], [0.9, 0.75], [1.2, 1.24], [1.6, 1.23], [2.0], [2.5, 1.19], [2.9, 1.04]], "other_bands'_tops_eV": ["1.48", "2.75 (unfinished)", "2.90 (unfinished)", "3.51 (unfinished)"], "moved_with_spin": false, "rise_in_the_cell's_pressure_from_start_to_top_GPa": 0.75}}, {"cell": 3, "doubts": ["Some of these results are doubtful; see the notes after them."], "end_over_start_eV": {"PBEsol": 0.05, "RPBE": 0.03}, "log10_of_the_hop's_rate_per_s": {"100 °C": {"r²SCAN": -3.6, "PBEsol": -3.9, "RPBE": -2.6, "spread": 1.3}, "400 °C": {"r²SCAN": 4.0, "PBEsol": 3.9, "RPBE": 4.5, "spread": 0.6}}, "in_r²SCAN": {"start's_distance_from_the_void_Å": 0.8, "at_the_start": {"neighbours": {"N": {"count": 4, "shortest_Å": 2.11, "mean_Å": 2.22}, "Si": {"count": 2, "shortest_Å": 2.66, "mean_Å": 2.79}, "W": {"count": 3, "shortest_Å": 2.58, "mean_Å": 3.01}}, "charge_e": 0.58, "volume_Å³": 16.0, "moment_μB": 0.0}, "host_atoms_displaced_over_1_Å_at_the_start": {}, "rise_in_the_cell's_pressure_on_insertion_GPa": 0.03, "estimated_change_at_a_relaxed_volume_eV": {"solution_energy": 0.0, "barrier": -0.01}, "at_the_top": {"neighbours": {"N": {"count": 4, "shortest_Å": 2.06, "mean_Å": 2.19}, "Si": {"count": 2, "shortest_Å": 2.69, "mean_Å": 2.73}, "W": {"count": 2, "shortest_Å": 2.65, "mean_Å": 2.68}}, "charge_e": 0.78, "volume_Å³": 15.3, "moment_μB": 1.5, "cell's_moment_μB": 1.9, "moment's_size_in_each_method_μB": {"r²SCAN": 1.5, "PBEsol": 0.3, "RPBE": 0.7}}, "moving_most_across_the_top": "the guest", "at_the_end": {"neighbours": {"N": {"count": 3, "shortest_Å": 1.94, "mean_Å": 2.14}, "Si": {"count": 2, "shortest_Å": 2.5, "mean_Å": 2.74}, "W": {"count": 5, "shortest_Å": 2.45, "mean_Å": 2.89}}, "charge_e": 0.12, "volume_Å³": 16.3, "moment_μB": 0.0}, "jump_Å": 2.81, "neighbours_left_behind": 6, "other_atoms_that_moved_over_1_Å": [], "band": [[0.0, 0.0], [0.3, 0.4], [0.9, 1.16], [1.5, 0.54], [1.7, 0.54], [1.8, 0.65], [2.0, 0.53], [2.4, 0.41], [2.8, 0.41]], "other_bands'_tops_eV": ["1.27", "1.28", "2.11 (unfinished)", "2.28 (unfinished)"], "moved_with_spin": false, "rise_in_the_cell's_pressure_from_start_to_top_GPa": 0.6}, "notes_on_the_results": {"doubts": ["The guest's searched moment is over 1 μB from its moment under the settings in which the atoms were moved."]}}, {"cell": 3, "doubts": ["Some of these results are doubtful; see the notes after them."], "solution_energy_eV": {"r²SCAN": 0.44, "PBEsol": 0.0, "RPBE": 0.41}, "barrier_eV": {"r²SCAN": 1.28, "PBEsol": 1.41, "RPBE": 1.23}, "top_over_the_element_eV": {"r²SCAN": 1.72, "PBEsol": 1.41, "RPBE": 1.64}, "end_over_start_eV": {"r²SCAN": 0.16, "PBEsol": 0.49, "RPBE": 0.28}, "log10_of_the_hop's_rate_per_s": {"100 °C": {"r²SCAN": -4.4, "PBEsol": -6.2, "RPBE": -3.7, "spread": 2.5}, "400 °C": {"r²SCAN": 3.6, "PBEsol": 2.6, "RPBE": 3.9, "spread": 1.3}}, "host_settled_by_eV": {"r²SCAN": 0.94}, "in_r²SCAN": {"start's_distance_from_the_void_Å": 0.6, "at_the_start": {"neighbours": {"N": {"count": 2, "shortest_Å": 2.03, "mean_Å": 2.06}, "Si": {"count": 4, "shortest_Å": 2.31, "mean_Å": 2.54}, "W": {"count": 4, "shortest_Å": 2.62, "mean_Å": 2.7}}, "charge_e": -0.49, "volume_Å³": 15.6, "moment_μB": 0.0}, "host_atoms_displaced_over_1_Å_at_the_start": {"Si": 1}, "rise_in_the_cell's_pressure_on_insertion_GPa": 0.81, "estimated_change_at_a_relaxed_volume_eV": {"solution_energy": -0.01, "barrier": -0.05}, "at_the_top": {"neighbours": {"N": {"count": 3, "shortest_Å": 2.0, "mean_Å": 2.39}, "Si": {"count": 4, "shortest_Å": 2.38, "mean_Å": 2.59}, "W": {"count": 4, "shortest_Å": 2.51, "mean_Å": 2.96}}, "charge_e": -0.2, "volume_Å³": 16.4, "moment_μB": 0.0}, "moving_most_across_the_top": "the guest", "at_the_end": {"neighbours": {"N": {"count": 2, "shortest_Å": 2.05, "mean_Å": 2.13}, "Si": {"count": 2, "shortest_Å": 2.34, "mean_Å": 2.66}, "W": {"count": 5, "shortest_Å": 2.39, "mean_Å": 2.83}}, "charge_e": -0.21, "volume_Å³": 16.6, "moment_μB": 0.0}, "jump_Å": 2.56, "neighbours_left_behind": 7, "other_atoms_that_moved_over_1_Å": ["W 1.2"], "band": [[0.0, 0.0], [0.2, 0.47], [0.3, 0.97], [0.6, 1.16], [0.9, 1.36], [1.4, 1.27], [1.9, 0.72], [2.4, 0.43], [2.6, 0.25]], "other_bands'_tops_eV": ["2.05", "2.05", "2.73 (unfinished)", "2.95 (unfinished)"], "moved_with_spin": false, "rise_in_the_cell's_pressure_from_start_to_top_GPa": 0.88}, "notes_on_the_results": {"doubts": ["The host settled by 0.9 eV around this guest, so its cell is no longer quite the one that other guests met."]}}], "run_times": ["a search for paths on the learned potential PET-MAD-S 1.6 (113 atoms): 6,387 s on 16 vCPUs (AMD EPYC).", "r²SCAN relaxations and elastic bands in our DFT code, for a guest in a void, 18 runs (113 atoms): 41 to 123 s each on one H200.", "searches for saddles and their ends with a learned potential, and not DFT, 10 runs (113 atoms): 52 to 256 s each on one shared H100.", "searches for lower electronic states, and single points in r²SCAN, PBEsol and RPBE, in our DFT code, 8 runs (112 to 113 atoms): 32 to 126 s each on one H200.", "a search for paths on the learned potential PET-MAD-S 1.6, 4 runs (113 atoms): 1,845 to 2,814 s each on 4 vCPUs (AMD EPYC, AMD EPYC 9755).", "r²SCAN relaxations and elastic bands in our DFT code, for a guest in a void, 4 runs (113 atoms): 16 to 99 s each on one H100.", "searches for lower electronic states, and single points in r²SCAN, PBEsol and RPBE, in our DFT code, 2 runs (112 to 113 atoms): 30 to 94 s each on one H100.", "r²SCAN relaxation of an element's crystal in our DFT code (2 atoms): 12 s on 8 vCPUs (AMD EPYC).", "PBEsol relaxation of an element's crystal in our DFT code (2 atoms): 9 s on 8 vCPUs (AMD EPYC).", "RPBE relaxation of an element's crystal in our DFT code (2 atoms): 8 s on 8 vCPUs (AMD EPYC)."]}